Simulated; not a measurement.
{"formula": "PbCo2(HPO3)3", "space_group": "Cm", "property": "Bader charges", "method": {"name": "r²SCAN+U (U = 2.3 eV on Co), with Bader's analysis of the density", "program": "our DFT code", "known_error": "In our tests on over 100 crystals, our DFT code's and VASP's mean charges of an element differed by 0.01 e in the median, and by about 0.3 e at most, in perchlorates, where our DFT code's match a calculation with all the electrons."}, "notes": ["A Bader charge is not an oxidation state: in a salt it's usually smaller, and in an alloy it also counts how the atoms share the space.", "Our own script averages the atoms' charges, and gives any maximum of the density on a bond between two like atoms of a non-metal or metalloid to those atoms.", "The values leave out spin–orbit coupling.", "The remaining notes are on the crystal's structure and ground state.", "In our tests on oxides, the gap in r²SCAN with a U missed measured ones by 0.5 eV on average, and was about as often too wide as too narrow.", "r²SCAN+U can choose the wrong magnetic order, or give one to a crystal that really has none.", "With a U, an order of the d orbitals can distort a crystal far more than it really does."], "caution": "The crystal's structure or ground state is in some doubt; see the notes after the results.", "structure": {"cell": {"a": 9.234, "b": 5.329, "c": 9.027, "beta": 110.12}, "sites": [["Pb", "2a", 0, 0, 0], ["Co", "2a", 0.1275, 0, 0.3847], ["Co", "2a", 0.2406, 0, 0.7239], ["H", "2a", 0.4787, 0, 0.436], ["H", "2a", 0.5508, 0, 0.6505], ["H", "2a", 0.7778, 0, 0.3373], ["P", "2a", 0.4241, 0, 0.2713], ["P", "2a", 0.6064, 0, 0.8148], ["P", "2a", 0.8325, 0, 0.5021], ["O", "2a", 0.0087, 0, 0.5531], ["O", "2a", 0.2484, 0, 0.2227], ["O", "2a", 0.4686, 0, 0.8719], ["O", "4b", 0.205, 0.2645, 0.8712], ["O", "4b", 0.2681, 0.2604, 0.5511], ["O", "4b", 0.4892, 0.2399, 0.2245]], "relaxed_in": "r²SCAN+U (U = 2.3 eV on Co)", "starting_structure": "a measured one from the Crystallography Open Database"}, "values": {"mean_charges_e": {"Pb": 1.56, "Co": 1.48, "H": -0.59, "P": 3.66, "O": -1.53}, "mean_basin_volumes_Å3": {"Pb": 22.0, "Co": 9.2, "H": 7.7, "P": 3.6, "O": 14.8}}, "ground_state": {"method": "r²SCAN+U", "program": "our DFT code", "energy_above_hull_meV_per_atom": 14, "magnetic_order": "antiferromagnetic"}, "notes_on_the_results": {"notes": ["The remaining notes are on the crystal's structure and ground state.", "The crystal's structure is within 0.1 Å of space group R3m.", "The crystal's relaxation began in space group R3m with 18 atoms in the primitive cell, and didn't keep that symmetry.", "The lowest calculated mixture of competing phases rests on the fitted energy of Co, with which that metal's compounds are usually off by 0.1 eV for each of its atoms, and seldom by over 0.3. Alloys and other metal-rich compounds of Co are left out in r²SCAN+U, and one of them might lower the mixture."]}, "run_times": {"this_property": ["Our DFT code, r²SCAN+U single point with Bader charges (36 atoms, 96 k-points, spin-polarised): 70 s on 16 vCPUs (AMD EPYC)."]}}